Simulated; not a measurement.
{"formula": "BaSr3Ge2", "space_group": "Pmc2_1", "property": "refractive index and optical absorption", "method": {"name": "r²SCAN by independent particles, moved to HSE06's gap, without excitons, local fields, phonons or spin–orbit coupling", "program": "dft", "known_error": "In our tests on 54 crystals with direct gaps over 1.2 eV, it missed the refractive index measured below the gap by 3% on average, while Abbe numbers were about a quarter too high, and absorption near the edge was often only half the measured."}, "caution": "The crystal's structure or ground state is in some doubt; see the notes after the results.", "values": {"refractive_index_at_long_wavelengths": 3.69, "electronic_permittivity": 13.6, "refractive_index_at_589_nm": 4.12, "refractive_index_at_589_nm_by_polarisation": {"along a": 4.09, "along b": 4.42, "along c": 3.87}, "birefringence_at_long_wavelengths": 0.099, "birefringence_at_589_nm": 0.545, "abbe_number": null, "onset_of_direct_absorption_at_1_per_μm_eV": 0.57, "onset_above_band_gap_eV": 0.05, "onset_of_direct_absorption_at_10_per_μm_eV": 1.47, "direct_absorption_at_589_nm_per_μm": 55, "efficiency_of_an_ideal_solar_cell_0.5_μm_thick_by_direct_absorption_percent": 14.9}, "structure": {"cell": {"a": 5.222, "b": 9.624, "c": 8.385}, "sites": [["Ba", "2a", 0, 0.0761, 0], ["Sr", "2a", 0, 0.3323, 0.3713], ["Sr", "2b", 0.5, 0.1735, 0.6664], ["Sr", "2b", 0.5, 0.4254, 0.0425], ["Ge", "2a", 0, 0.3538, 0.7572], ["Ge", "2b", 0.5, 0.1524, 0.2775]], "relaxed_in": "r²SCAN", "starting_structure": "a calculated one from the Alexandria database"}, "ground_state": {"method": "r²SCAN", "program": "dft", "energy_above_hull_meV_per_atom": 4, "magnetic_order": "none"}, "notes_on_the_results": {"notes": ["Every transition is moved up by 0.16 eV, which makes the least direct gap 0.52 eV, as in HSE06. That is also its band gap.", "The transition across r²SCAN's least direct gap, at Γ, is allowed: its Kane energy 2|p|²/m is 1.2 eV, as a mean over polarisations (3.6 along a, 0.00 along b and 0.00 along c).", "Some polarisation reaches 1 per μm at 0.53 eV, and at 1.27 eV all of them do, a spread of 0.74 eV. By axis, it is first reached at 0.53 eV along a, 1.27 eV along b and 0.91 eV along c.", "Up to 8 eV, the mean ε₂, smoothed, has a peak of 20 at 2.1 eV.", "Light of 589 nm lies above the direct gap, so the index there is the real part of a complex one, which we haven't tested and which can change fast with the wavelength. The mean index doesn't rise from 656 nm to 486, where it is 4.70 and 3.12, so it has no Abbe number.", "Sunlight (AM1.5G) offers 66.1 mA/cm² above the band gap of 0.52 eV, of which a film 500 nm thick on a mirror, with no reflection at its front, absorbs 62.0. With only the radiative loss of a perfect absorber with that gap, a film's efficiency would be 14.9%.", "The onsets share the error of HSE06's gap. In our tests on 27 semiconductors to which it gave under 1 eV, HSE06 missed the measured gap by 0.2 eV on average.", "The remaining notes are on the crystal's structure and ground state.", "In r²SCAN, a gap as narrow as this crystal's is often half the real one, or less."]}, "run_times": {"this_property": ["HSE06 single point with band energies (12 atoms, 54 k-points, bands at 3 k-points): 2.4 min on 32 vCPUs (AMD EPYC).", "r²SCAN single point with independent-particle optics, 2 runs (12 atoms, 90 k-points): 56 s (1 k-point for the optics, 57 empty bands) and 17 min (112 empty bands) on 4 vCPUs (Intel Xeon).", "Together these used 2.4 vCPU-hours."]}}